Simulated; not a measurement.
{"formula": "PbIBr", "space_group": "Pnma", "property": "band gap", "method": {"name": "HSE06, without phonons or spin–orbit coupling, but for the values that name the coupling", "program": "dft", "known_error": "In our tests on ten halides of Tl or Pb, HSE06 without spin–orbit coupling missed the measured gap by 0.3 eV on average, either way."}, "notes": ["HSE06's band edges were sought on its k-mesh, at points where the ground state's bands lie at or near their edges, and where its own levels pointed to a narrower gap. So a place that symmetry doesn't fix is usually taken from those bands, and is only rough.", "The change that spin–orbit coupling makes to the gap is from HSE06 made self-consistent with it.", "In our tests on five halides of Tl or Pb, HSE06's gap with the coupling was 0.4 to 1.0 eV narrower than the measured one.", "Coordinates of k are in the reciprocal axes of the conventional cell."], "values": {"band_gap_eV": 3.26, "gap_type": "indirect", "valence_top_at": "zone-boundary point k = (0, 0.5, 0.5)", "conduction_bottom_at": "near k = (0.11, 0, 0.37)", "least_direct_gap_eV": 3.45, "least_direct_gap_at": "near k = (0, 0, 0.39)", "band_gap_with_spin_orbit_eV": 2.49, "least_direct_gap_with_spin_orbit_eV": 2.65}, "structure": {"cell": {"a": 8.664, "b": 4.443, "c": 10.485}, "sites": [["Pb", "4c", 0.1639, 0.25, 0.1546], ["I", "4c", 0.0004, 0.25, 0.6708], ["Br", "4c", 0.3428, 0.25, 0.4464]], "relaxed_in": "r²SCAN+rVV10", "starting_structure": "a calculated one from the Materials Project"}, "ground_state": {"method": "r²SCAN+rVV10", "program": "dft", "energy_above_hull_meV_per_atom": 0, "band_gap_eV": 2.84, "band_gap_with_spin_orbit_eV": 2.09, "magnetic_order": "none"}, "run_times": {"this_property": ["HSE06 single point with band energies, 2 runs (12 atoms): 15 s (8 k-points, bands at 3 k-points) and 54 s (45 k-points, bands at 12 k-points) on 16 vCPUs.", "HSE06+SOC single point with band energies (12 atoms, 8 k-points, bands at 3 k-points): 3.0 min on 16 vCPUs (Intel Xeon).", "Together these used 66 vCPU-minutes."]}}